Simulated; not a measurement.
{"material": "amorphous Si₆₆Ca₃₄ oxynitride with 19% N", "nominal_atomic_percent": {"Ca": 13.51, "N": 11.45, "O": 48.81, "Si": 26.23}, "how_its_cells_were_made": "The learned potential PET-MAD-S 1.6 cooled 6 melts of about 102 atoms (starting temperature 3700 to 4100 K) at 82 to 90 K/ps, with its pressure corrected to DFT's, to 45% of their starting temperature, and then to 300 K in a few ps. VASP, in r²SCAN+rVV10 without spin, then relaxed each glass's atoms and volume at 0 K. Springs kept the hot anions from pairing. So fast a quench leaves more disorder than a real glass has, and the composition may really crystallise or unmix.", "cell": "Number 4 of 6. One cell's values scatter about the glass's.", "atoms_in_the_cell": {"Ca": 13, "N": 10, "O": 48, "Si": 25}, "structure": {"method": "A learned potential's quench, last relaxed in r²SCAN+rVV10 by our DFT code.", "cubic_cell_side_angstrom": 10.767, "positions_angstrom": {"Ca": [[3.35, 0.87, 1.24], [1.44, 7.97, 5.53], [10.11, 2.22, 2.15], [8.75, 4.78, 0.17], [5.28, 1.85, 8.51], [8.85, 0.94, 10.22], [0.8, 8.66, 2.4], [9.55, 10.49, 5.04], [3.65, 8.45, 10.52], [3.27, 6.02, 3.08], [4.74, 8.09, 6.66], [5.22, 0.83, 4.38], [5.68, 4.57, 6.34]], "N": [[6.87, 0.28, 0.8], [10.4, 10.18, 9.62], [2.08, 6.12, 9.67], [8.67, 9.1, 7.59], [6.75, 6.89, 7.0], [7.41, 10.25, 3.54], [6.81, 0.11, 8.79], [8.46, 0.95, 6.7], [5.62, 2.16, 2.56], [9.8, 3.46, 6.66]], "O": [[0.3, 4.64, 4.42], [7.16, 6.22, 0.71], [1.49, 1.22, 10.42], [7.9, 7.9, 4.71], [5.51, 2.7, 10.75], [8.14, 8.68, 1.21], [4.64, 5.04, 9.91], [9.32, 5.39, 2.67], [6.54, 9.83, 6.09], [8.25, 7.31, 9.52], [1.07, 3.2, 8.72], [6.88, 4.49, 2.7], [2.22, 9.94, 8.92], [7.75, 5.3, 4.97], [8.92, 3.24, 4.05], [4.51, 2.19, 6.43], [4.53, 10.73, 10.21], [4.13, 10.35, 2.86], [0.15, 7.76, 8.51], [2.92, 3.18, 10.74], [6.97, 3.16, 7.44], [8.02, 2.67, 0.95], [5.3, 8.5, 4.3], [3.66, 4.94, 7.62], [3.0, 9.47, 6.44], [10.57, 7.31, 4.13], [4.24, 7.33, 8.64], [2.79, 1.35, 4.7], [10.25, 5.22, 8.96], [1.51, 1.51, 2.43], [2.16, 1.16, 7.21], [2.19, 3.56, 6.02], [0.45, 9.83, 6.98], [1.16, 5.79, 7.11], [4.79, 4.27, 4.29], [0.11, 3.36, 0.4], [9.39, 0.15, 1.82], [9.13, 2.82, 8.86], [0.17, 1.91, 4.64], [6.14, 8.65, 10.38], [9.18, 6.68, 6.83], [2.69, 8.23, 3.7], [4.33, 7.79, 1.84], [1.83, 9.66, 0.66], [4.43, 4.44, 1.73], [1.15, 6.1, 2.29], [0.83, 10.26, 4.13], [3.04, 6.18, 5.42]], "Si": [[10.38, 3.74, 8.25], [1.19, 10.4, 10.15], [7.58, 10.43, 7.36], [4.09, 8.77, 3.09], [10.26, 9.24, 8.26], [10.28, 3.36, 5.05], [8.18, 4.64, 3.56], [2.49, 5.11, 6.46], [6.81, 9.1, 4.56], [7.37, 7.66, 0.15], [0.01, 5.92, 3.37], [1.35, 2.84, 10.31], [4.37, 3.89, 0.21], [6.56, 1.97, 1.18], [7.95, 10.17, 1.93], [8.11, 7.47, 7.91], [3.58, 5.92, 8.99], [7.93, 6.68, 5.79], [0.78, 6.28, 8.68], [2.02, 10.31, 7.36], [5.42, 3.78, 2.92], [6.08, 10.29, 10.21], [1.4, 0.97, 3.92], [2.94, 2.12, 6.14], [8.42, 2.5, 7.29]]}}, "density": {"method": "The volume that VASP's r²SCAN+rVV10 gave after the learned potential's quench.", "known_error": "It was 4% from the measured density (root mean square) in 45 oxide glasses and dense films.", "g_per_cm3": 2.84}, "thermal_conductivity": {"method": "Calculated by the harmonic theory of Allen and Feldman, in r²SCAN+rVV10 without spin, by our plane-wave PAW DFT code. That relaxed the cell's atoms again at its volume, to 0.003 eV/Å, and found its force constants by perturbation theory, at 500 eV and Γ. They were interpolated to 4×4×4 wavevectors, with the long-ranged forces of the Born charges. A mode's diffusivity sums its couplings to the others by the heat flux, and we gave that sum's delta function a Gaussian's standard deviation of 1.4 meV, which is four spacings of the lower half of the modes. The modes have Bose–Einstein statistics, and the structure is frozen at every temperature. Anharmonicity, the long free paths of sound waves, any electrons' heat and a film's interfaces are left out.", "known_error": "It usually reads low, and it failed its check on films. For about 55 bulk oxide glasses at room temperature, it gave a median 0.8 of the measured value, and 0.65 to 1.1 for eight in ten. About a quarter of those were measured as diffusivities, which we multiplied by our own heat capacities. For 19 oxide and nitride films the median was 0.8 too, but that range was 0.5 to 1.6, and it predicted the changes between one laboratory's films no better than assuming none. In–Zn and In–Ga–Zn oxides read 0.45 to 0.75, and no oxide of Hf or Zr could be checked. Other temperatures are nearly unchecked, and the cold values can be much lower still, as Si₃N₄'s was at 100 K.", "at_300_k_w_per_m_k": 0.877, "along_x_y_and_z_at_300_k_w_per_m_k": [0.857, 0.906, 0.868], "by_temperature_w_per_m_k": {"100 K": 0.455, "150 K": 0.626, "200 K": 0.739, "250 K": 0.819, "300 K": 0.877, "400 K": 0.956, "500 K": 1.0, "600 K": 1.04}}, "dielectric_response": {"method": "Perturbation theory in r²SCAN+rVV10 by our DFT code, on a shifted 2×2×2 mesh, with the ions' part from the harmonic modes at Γ. One soft mode can dominate that part in a cell.", "known_error": "These weren't themselves checked against measurements. In 356 oxide cells both constants were a median 2% above those of a method in VASP, whose static constant erred by about 25% against measured oxides. That one was 1.6 to 1.8 times too high for five of nine films with much La or Zr, and only 0.4 to 0.6 of the four highest measured constants, those of Nb₂O₅, SrTa₂O₆, LaLuO₃ and a bismuth borate.", "electronic_dielectric_constant": 2.86, "static_dielectric_constant": 9.17, "mean_born_charges_e": {"Ca": 2.38, "N": -2.12, "O": -1.82, "Si": 3.11}}, "run_times": ["r²SCAN+rVV10 relaxation, perturbation theory with a field and Allen–Feldman sums in our DFT code (96 atoms): 414 s on 16 vCPUs (AMD EPYC)."]}